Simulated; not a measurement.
{"formula": "Ba3Cu11", "space_group": "Immm", "property": "relaxed structure and formation energy", "method": {"name": "r²SCAN", "program": "dft", "known_error": "On alloys and other crystals with few anions or none in our tests, it missed measured formation enthalpies by 0.05 eV per atom and volumes by 1.5% on average. Its competing phases and elements may have used any of our builds. Put on one zero, their energies agreed within 0.13 meV per atom in nine of ten, but about one magnetic run in fifty ended in another state."}, "notes": ["The hull is built from a list of measured and predicted phases of these elements, in the same method. Most of those were relaxed by a learned potential and then loosely by DFT, which in a few left the potential's cell as it was.", "In our tests the cohesive energies of 22 transition metals missed by 0.4 eV per atom on average, and a compound carries its elements' errors in proportion.", "The states at the Fermi level are averaged over about 0.1 eV.", "A label such as Ba1 counts that element's sites, in the structure's order.", "The formation energy is relative to bcc Ba and fcc Cu.", "Our list of phases has no other structure of this formula, so none was compared."], "caution": "Some of these results are doubtful; see the notes after them.", "structure": {"cell": {"a": 4.184, "b": 10.46, "c": 12.37}, "sites": [["Ba", "2a", 0, 0, 0], ["Ba", "4i", 0, 0, 0.3038], ["Cu", "2d", 0.5, 0, 0.5], ["Cu", "4h", 0, 0.2269, 0.5], ["Cu", "8l", 0, 0.2855, 0.1018], ["Cu", "8l", 0, 0.2859, 0.3035]], "relaxed_in": "r²SCAN", "before_relaxation": {"source": "a guess, made by putting other elements into a known structure and scaling its cell", "space_group": "Immm", "cell": {"a": 4.408, "b": 9.371, "c": 13.084}, "sites": [["Ba", "2a", 0, 0, 0], ["Ba", "4i", 0, 0, 0.308], ["Cu", "2d", 0.5, 0, 0.5], ["Cu", "4h", 0, 0.2113, 0.5], ["Cu", "8l", 0, 0.2789, 0.1211], ["Cu", "8l", 0, 0.3542, 0.3253]]}}, "values": {"formation_energy_eV_per_atom": 0.019, "energy_above_hull_meV_per_atom": 43, "cohesive_energy_eV_per_atom": 3.48, "band_gap_eV": 0.0, "states_at_fermi_level_per_eV_per_atom": 0.4, "unenhanced_sommerfeld_coefficient_mJ_per_K2_per_mol_of_atoms": 0.93, "density_g_per_cm3": 6.82, "volume_Å3_per_atom": 19.34, "magnetic_order": "none", "dimensions_of_bonding": 3, "is_polar": false, "nearest_neighbours_Å": {"Cu–Cu": 2.45, "Ba–Cu": 2.99}, "neighbours": {"Ba1": "16 Cu (4 at 3.24, 4 at 3.54 and 8 at 3.91 Å) and 4 Ba (2 at 3.76 and 2 at 4.18 Å)", "Ba2": "14 Cu at 2.99 to 3.39 Å and 1 Ba at 3.76 Å", "Cu1": "8 Cu (4 at 2.57 and 4 at 3.16 Å) and 4 Ba at 3.20 Å", "Cu2": "8 Cu (4 at 2.45, 2 at 2.51 and 2 at 3.16 Å) and 4 Ba (2 at 3.39 and 2 at 3.54 Å)", "Cu3": "7 Cu at 2.45 to 2.57 Å and 3 Ba (1 at 3.24 and 2 at 3.28 Å)", "Cu4": "6 Cu (1 at 2.50, 3 at 2.51 and 2 at 2.59 Å) and 5 Ba (1 at 2.99, 2 at 3.34 and 2 at 3.91 Å)"}, "lowest_mixture_of_other_formulas": [{"formula": "BaCu3", "space_group": "R-3m", "share_of_atoms": 0.8, "formation_energy_eV_per_atom": -0.028, "structure_is_from": "Alexandria"}, {"formula": "BaCu13", "space_group": "Fm-3c", "share_of_atoms": 0.2, "formation_energy_eV_per_atom": -0.011, "structure_is_from": "the Materials Project"}], "energy_above_that_mixture_meV_per_atom": 43}, "notes_on_the_results": {"notes": ["DFT reaches this structure both by itself and after a learned potential has taken the relaxation's first steps. No distortion of lower symmetry was looked for, except any that an order of spins or orbitals brings, so the crystal may be unstable against one.", "The crystal's relaxation moved far from the starting structure.", "No lower state came from starting with parallel spins."]}, "run_times": {"relaxation_and_ground_state": ["The learned potential PET-MAD, first guess at the structure, which DFT may not use (14 atoms): 11 s on 4 vCPUs (Intel Xeon).", "r²SCAN single point, 3 runs (14 atoms): from 26 s (40 k-points, spin-polarised) to 45 s (45 k-points, spin-polarised) on 4 vCPUs (Intel Xeon), summing to 1.7 min.", "r²SCAN single point, 3 runs (14 atoms): from 10 s (324 k-points) to 15 s (135 k-points, spin-polarised, light settings) on 16 vCPUs, summing to 35 s.", "r²SCAN relaxation, 3 runs (14 atoms, 4 steps): from 5 s (81 k-points) to 10 s (324 k-points) on 16 vCPUs (AMD EPYC), summing to 22 s.", "r²SCAN relaxation (14 atoms, 48 k-points, 8 steps): 48 s on 4 vCPUs (Intel Xeon).", "r²SCAN single point with band energies (14 atoms, 160 k-points, bands at 135 k-points): 17 s on 16 vCPUs (AMD EPYC).", "Together these used 31 vCPU-minutes."]}}